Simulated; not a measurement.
{"formula": "Ag4PbP10", "space_group": "R3m", "property": "refractive index and optical absorption", "method": {"name": "r²SCAN by independent particles, moved to HSE06's gap, without excitons, local fields, phonons or spin–orbit coupling", "program": "dft", "known_error": "In our tests on 54 crystals with direct gaps over 1.2 eV, it missed the refractive index measured below the gap by 3% on average, while Abbe numbers were about a quarter too high, and absorption near the edge was often only half the measured."}, "notes": ["Local fields, which are strong in a molecule or a molecular ion, would lower the index most along its bonds, and can halve the birefringence. If p, d or f levels of Pb form a band edge, spin–orbit coupling mixes them, which can brighten a weak or forbidden transition, though not one that parity forbids.", "The onsets share the error of HSE06's gap. In our tests on 80 compounds of Cu or Ag, HSE06 missed the measured gap by 0.35 eV on average, and was usually too narrow.", "Coordinates of k are in the reciprocal axes of the conventional cell."], "caution": "Some of these results are doubtful; see the notes after them.", "values": {"refractive_index_at_long_wavelengths": 3.33, "electronic_permittivity": 11.1, "refractive_index_at_589_nm": 4.31, "refractive_index_at_589_nm_by_polarisation": {"across c": 4.41, "along c": 4.09}, "birefringence_at_long_wavelengths": 0.033, "birefringence_at_589_nm": 0.325, "abbe_number": null, "onset_of_direct_absorption_at_1_per_μm_eV": 1.79, "onset_above_band_gap_eV": 1.01, "onset_of_direct_absorption_at_10_per_μm_eV": 2.13, "direct_absorption_at_589_nm_per_μm": 8.2, "efficiency_of_an_ideal_solar_cell_0.5_μm_thick_by_direct_absorption_percent": 9.1}, "structure": {"cell": {"a": 7.629, "c": 18.952}, "sites": [["Ag", "3a", 0, 0, 0], ["Ag", "9b", 0.1618, 0.8382, 0.2113], ["Pb", "3a", 0, 0, 0.4273], ["P", "3a", 0, 0, 0.8679], ["P", "9b", 0.1548, 0.8452, 0.8287], ["P", "9b", 0.1568, 0.8432, 0.7134], ["P", "9b", 0.1779, 0.8221, 0.34]], "relaxed_in": "r²SCAN", "starting_structure": "a calculated one, made by putting other elements into a structure from the Materials Project or the Crystallography Open Database and relaxing it with the learned potential PET-OMat"}, "ground_state": {"method": "r²SCAN", "program": "dft", "energy_above_hull_meV_per_atom": 0, "magnetic_order": "none"}, "notes_on_the_results": {"notes": ["Every transition is moved up by 0.37 eV, which makes the least direct gap 1.37 eV, as in HSE06. The band gap in HSE06 is 0.78 eV, and without phonons nothing is absorbed between the two.", "The transition across r²SCAN's least direct gap, at the zone-boundary point k = (0, 0, 1.5), is forbidden or nearly so: its Kane energy 2|p|²/m is under 0.01 eV. The first transition at that point whose mean Kane energy is 1 eV or more lies 0.71 eV higher.", "Direct absorption that is under 1 per μm, but can still matter in a thick piece, begins at the least direct gap of 1.37 eV.", "The polarisations' onsets lie close together: their spread, from where one reaches 1 per μm to where all do, is 0.08 eV.", "Up to 8 eV, the mean ε₂, smoothed by 0.1 eV, has a peak of 18 at 3.9 eV.", "Light of 589 nm lies above the direct gap, so the index there is the real part of a complex one, which we haven't tested and which can change fast with the wavelength. The mean index doesn't rise from 656 nm to 486, where it is 4.05 and 4.01, so it has no Abbe number.", "Sunlight (AM1.5G) offers 55.8 mA/cm² above the band gap of 0.78 eV, of which a film 500 nm thick on a mirror, with no reflection at its front, absorbs 21.0 by direct transitions. With only the radiative loss of a perfect absorber with that gap, a film's efficiency would be 9.1%. With so indirect a gap a real film also absorbs with a phonon's help, as silicon does, and could be far more efficient.", "Spin–orbit coupling, which is left out, narrows the least direct gap by 0.08 eV, and may move the onsets by as much.", "The remaining notes are on the crystal's structure and ground state.", "In r²SCAN, a gap as narrow as this crystal's is often half the real one, or less."]}, "run_times": {"this_property": ["HSE06 single point with band energies (15 atoms, 4×4×4 k-mesh, bands at 1 k-point): 67 s on 16 vCPUs (Intel Xeon).", "r²SCAN single point with independent-particle optics (15 atoms, 5×5×5 k-mesh, 131 bands, k·p interpolation between the k-points): 2.5 min on 4 vCPUs (Intel Xeon).", "r²SCAN single point with independent-particle optics (15 atoms, 5×5×5 k-mesh, 1 k-point for the optics, 22 empty bands): 69 s on 4 vCPUs (Intel Xeon).", "Together these used 33 vCPU-minutes."]}}